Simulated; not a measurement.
{"formula": "CuTaS3", "space_group": "Pnma", "property": "infrared spectrum", "method": {"name": "r²SCAN, from the harmonic vibrations at Γ and the Born charges", "program": "dft", "known_error": "In our tests of r²SCAN on 200 measured infrared and Raman lines of 41 crystals, half of the frequencies were within 1.6% and nine in ten within 7%, soft ones worst, but no intensity was compared with a measurement."}, "notes": ["By symmetry, the optical modes are 10Ag + 5B1g + 10B2g + 5B3g, seen in Raman spectra alone; 9B1u + 4B2u + 9B3u, seen in infrared spectra alone; and 5Au, seen in neither.", "Only a few kinds of bond are examined in naming a mode's motion, so it may also stretch others.", "The lines are at their harmonic, transverse frequencies. Stability away from Γ wasn't calculated. Intensities are areas, averaged over directions and for a mole of the formula as it's written. A relative one has the largest as 100, and is null where symmetry forbids the line. Brackets give the direction of the field that is absorbed. Only the main shares of the kinetic energy are given.", "The values leave out spin–orbit coupling.", "The remaining notes are on the crystal's structure and ground state.", "r²SCAN puts Cu's and Ag's filled d levels too high, so such a compound's gap is typically 0.6 to 1.1 eV too narrow, and can close."], "values": {"infrared_active_lines": 22, "strongest_line_cm-1": 167, "its_intensity_km_per_mol": 947, "total_intensity_km_per_mol": 1649, "highest_polar_longitudinal_frequency_cm-1": 433, "lines": [{"frequency_cm-1": 31, "symmetry": "Ag", "relative_intensity": null, "raman_active": true, "kinetic_energy": "Ta 50%, Cu 25%, S 25%"}, {"frequency_cm-1": 45, "symmetry": "Au", "relative_intensity": null, "raman_active": false, "kinetic_energy": "Ta 65%, S 21%"}, {"frequency_cm-1": 45, "symmetry": "B1g", "relative_intensity": null, "raman_active": true, "kinetic_energy": "Ta 64%, Cu 18%, S 18%"}, {"frequency_cm-1": 56, "symmetry": "B3g", "relative_intensity": null, "raman_active": true, "kinetic_energy": "Ta 71%"}, {"frequency_cm-1": 59, "symmetry": "B2g", "relative_intensity": null, "raman_active": true, "kinetic_energy": "Ta 75%, S 16%"}, {"frequency_cm-1": 69, "symmetry": "B3u (∥ a)", "relative_intensity": 0, "raman_active": false, "kinetic_energy": "Ta 51%, Cu 25%, S 24%"}, {"frequency_cm-1": 76, "symmetry": "B1u (∥ c)", "relative_intensity": 0, "raman_active": false, "kinetic_energy": "Ta 66%, S 26%"}, {"frequency_cm-1": 82, "symmetry": "Ag", "relative_intensity": null, "raman_active": true, "kinetic_energy": "Ta 54%, Cu 24%, S 22%"}, {"frequency_cm-1": 84, "symmetry": "B2g", "relative_intensity": null, "raman_active": true, "kinetic_energy": "Cu 57%, S 35%"}, {"frequency_cm-1": 99, "symmetry": "B3g", "relative_intensity": null, "raman_active": true, "kinetic_energy": "Cu 64%, Ta 21%"}, {"frequency_cm-1": 99, "symmetry": "B1u (∥ c)", "relative_intensity": 0, "raman_active": false, "kinetic_energy": "Cu 55%, S 31%"}, {"frequency_cm-1": 99, "symmetry": "B2u (∥ b)", "relative_intensity": 16, "raman_active": false, "kinetic_energy": "Cu 56%, Ta 32%"}, {"frequency_cm-1": 99, "symmetry": "Au", "relative_intensity": null, "raman_active": false, "kinetic_energy": "Cu 65%, Ta 21%"}, {"frequency_cm-1": 100, "symmetry": "B1g", "relative_intensity": null, "raman_active": true, "kinetic_energy": "Cu 60%, Ta 28%"}, {"frequency_cm-1": 105, "symmetry": "Ag", "relative_intensity": null, "raman_active": true, "kinetic_energy": "Cu 40%, Ta 33%, S 27%"}, {"frequency_cm-1": 108, "symmetry": "B3u (∥ a)", "relative_intensity": 0, "raman_active": false, "kinetic_energy": "Cu 34%, Ta 34%, S 32%"}, {"frequency_cm-1": 121, "symmetry": "B2g", "relative_intensity": null, "raman_active": true, "kinetic_energy": "Ta 65%, S 22%"}, {"frequency_cm-1": 159, "symmetry": "B3u (∥ a)", "relative_intensity": 0, "raman_active": false, "kinetic_energy": "Cu 66%, S 20%"}, {"frequency_cm-1": 162, "symmetry": "Au", "relative_intensity": null, "raman_active": false, "kinetic_energy": "S 89%", "motion": "stretches Ta–S"}, {"frequency_cm-1": 165, "symmetry": "B2g", "relative_intensity": null, "raman_active": true, "kinetic_energy": "Cu 68%, Ta 19%"}, {"frequency_cm-1": 167, "symmetry": "B2u (∥ b)", "relative_intensity": 100, "raman_active": false, "kinetic_energy": "S 83%", "motion": "stretches Ta–S"}, {"frequency_cm-1": 171, "symmetry": "B1u (∥ c)", "relative_intensity": 0, "raman_active": false, "kinetic_energy": "Cu 68%, Ta 20%"}, {"frequency_cm-1": 179, "symmetry": "Ag", "relative_intensity": null, "raman_active": true, "kinetic_energy": "Cu 61%, Ta 27%"}, {"frequency_cm-1": 209, "symmetry": "B3g", "relative_intensity": null, "raman_active": true, "kinetic_energy": "S 95%", "motion": "stretches Ta–S"}, {"frequency_cm-1": 211, "symmetry": "B1g", "relative_intensity": null, "raman_active": true, "kinetic_energy": "S 93%", "motion": "stretches Ta–S"}, {"frequency_cm-1": 229, "symmetry": "B2g", "relative_intensity": null, "raman_active": true, "kinetic_energy": "S 64%, Cu 33%", "motion": "stretches Cu–S"}, {"frequency_cm-1": 233, "symmetry": "Ag", "relative_intensity": null, "raman_active": true, "kinetic_energy": "S 64%, Cu 31%", "motion": "stretches Cu–S"}, {"frequency_cm-1": 233, "symmetry": "B1u (∥ c)", "relative_intensity": 1, "raman_active": false, "kinetic_energy": "S 67%, Cu 29%", "motion": "stretches Cu–S"}, {"frequency_cm-1": 238, "symmetry": "B3u (∥ a)", "relative_intensity": 0, "raman_active": false, "kinetic_energy": "S 65%, Cu 30%", "motion": "stretches Cu–S"}, {"frequency_cm-1": 254, "symmetry": "B3u (∥ a)", "relative_intensity": 5, "raman_active": false, "kinetic_energy": "S 81%, Ta 18%"}, {"frequency_cm-1": 256, "symmetry": "Ag", "relative_intensity": null, "raman_active": true, "kinetic_energy": "S 85%"}, {"frequency_cm-1": 257, "symmetry": "B1u (∥ c)", "relative_intensity": 10, "raman_active": false, "kinetic_energy": "S 74%"}, {"frequency_cm-1": 266, "symmetry": "B1g", "relative_intensity": null, "raman_active": true, "kinetic_energy": "S 98%", "motion": "stretches Ta–S"}, {"frequency_cm-1": 267, "symmetry": "B2g", "relative_intensity": null, "raman_active": true, "kinetic_energy": "S 93%"}, {"frequency_cm-1": 268, "symmetry": "B1u (∥ c)", "relative_intensity": 0, "raman_active": false, "kinetic_energy": "S 97%"}, {"frequency_cm-1": 268, "symmetry": "B3g", "relative_intensity": null, "raman_active": true, "kinetic_energy": "S 97%", "motion": "stretches Ta–S"}, {"frequency_cm-1": 269, "symmetry": "B2u (∥ b)", "relative_intensity": 14, "raman_active": false, "kinetic_energy": "S 97%", "motion": "stretches Ta–S"}, {"frequency_cm-1": 271, "symmetry": "Au", "relative_intensity": null, "raman_active": false, "kinetic_energy": "S 96%", "motion": "stretches Ta–S"}, {"frequency_cm-1": 272, "symmetry": "B3u (∥ a)", "relative_intensity": 0, "raman_active": false, "kinetic_energy": "S 81%, Cu 17%", "motion": "stretches Cu–S"}, {"frequency_cm-1": 276, "symmetry": "B3g", "relative_intensity": null, "raman_active": true, "kinetic_energy": "S 79%, Cu 20%", "motion": "stretches Cu–S"}, {"frequency_cm-1": 277, "symmetry": "B2u (∥ b)", "relative_intensity": 0, "raman_active": false, "kinetic_energy": "S 79%, Cu 20%", "motion": "stretches Cu–S"}, {"frequency_cm-1": 277, "symmetry": "Au", "relative_intensity": null, "raman_active": false, "kinetic_energy": "S 80%, Cu 20%", "motion": "stretches Cu–S"}, {"frequency_cm-1": 277, "symmetry": "B2g", "relative_intensity": null, "raman_active": true, "kinetic_energy": "S 86%"}, {"frequency_cm-1": 277, "symmetry": "B1g", "relative_intensity": null, "raman_active": true, "kinetic_energy": "S 80%, Cu 20%", "motion": "stretches Cu–S"}, {"frequency_cm-1": 279, "symmetry": "Ag", "relative_intensity": null, "raman_active": true, "kinetic_energy": "S 94%"}, {"frequency_cm-1": 343, "symmetry": "B3u (∥ a)", "relative_intensity": 12, "raman_active": false, "kinetic_energy": "S 90%", "motion": "stretches Ta–S"}, {"frequency_cm-1": 351, "symmetry": "Ag", "relative_intensity": null, "raman_active": true, "kinetic_energy": "S 88%", "motion": "stretches Ta–S and Cu–S"}, {"frequency_cm-1": 351, "symmetry": "B1u (∥ c)", "relative_intensity": 0, "raman_active": false, "kinetic_energy": "S 86%", "motion": "stretches Ta–S"}, {"frequency_cm-1": 351, "symmetry": "B2g", "relative_intensity": null, "raman_active": true, "kinetic_energy": "S 85%", "motion": "stretches Ta–S and Cu–S"}, {"frequency_cm-1": 375, "symmetry": "B1u (∥ c)", "relative_intensity": 2, "raman_active": false, "kinetic_energy": "S 92%", "motion": "stretches Ta–S"}, {"frequency_cm-1": 375, "symmetry": "B3u (∥ a)", "relative_intensity": 0, "raman_active": false, "kinetic_energy": "S 90%", "motion": "stretches Ta–S"}, {"frequency_cm-1": 379, "symmetry": "Ag", "relative_intensity": null, "raman_active": true, "kinetic_energy": "S 92%", "motion": "stretches Ta–S and Cu–S"}, {"frequency_cm-1": 381, "symmetry": "B2g", "relative_intensity": null, "raman_active": true, "kinetic_energy": "S 97%", "motion": "stretches Ta–S and Cu–S"}, {"frequency_cm-1": 423, "symmetry": "Ag", "relative_intensity": null, "raman_active": true, "kinetic_energy": "S 90%", "motion": "stretches Ta–S"}, {"frequency_cm-1": 424, "symmetry": "B1u (∥ c)", "relative_intensity": 11, "raman_active": false, "kinetic_energy": "S 89%", "motion": "stretches Ta–S"}, {"frequency_cm-1": 428, "symmetry": "B3u (∥ a)", "relative_intensity": 0, "raman_active": false, "kinetic_energy": "S 88%", "motion": "stretches Ta–S"}, {"frequency_cm-1": 430, "symmetry": "B2g", "relative_intensity": null, "raman_active": true, "kinetic_energy": "S 87%", "motion": "stretches Ta–S"}]}, "structure": {"cell": {"a": 9.555, "b": 3.509, "c": 11.871}, "sites": [["Cu", "4c", 0.2289, 0.25, 0.2138], ["Ta", "4c", 0.3937, 0.25, 0.8679], ["S", "4c", 0.2765, 0.25, 0.4011], ["S", "4c", 0.4196, 0.25, 0.0985], ["S", "4c", 0.4164, 0.25, 0.6765]], "relaxed_in": "r²SCAN", "starting_structure": "a measured one from the Crystallography Open Database"}, "ground_state": {"method": "r²SCAN", "program": "dft", "energy_above_hull_meV_per_atom": 0, "magnetic_order": "none"}, "notes_on_the_results": {"notes": ["The Born charges, as means over directions and each element's atoms, are 0.03 for Cu, 4.85 for Ta and −1.63 for S. A line's dipole needn't follow from the mean Born charges, since their principal values run from −0.37 to 0.38 for Cu, from 2.24 to 8.44 for Ta and from −3.75 to −0.37 for S."]}, "run_times": {"this_property": ["r²SCAN DFPT Γ-point phonons, permittivity and Born charges with their ground state (20 atoms, 96 k-points, 480-point k-mesh for the density and further k-points of its own for the field's response): 6.2 min on 16 vCPUs (AMD EPYC)."]}}